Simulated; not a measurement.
{"formula": "Mn2ZrO6", "space_group": "C2/m", "property": "phonon spectrum", "method": {"name": "harmonic phonons by finite displacements in r²SCAN+U", "program": "Our DFT code for the forces and phonopy 4.13 for the interpolation, with our own scripts for the force constants and sums", "known_error": "In our tests of r²SCAN, 11 of 136 crystals with a measured structure had an imaginary mode, and in 7 crystals whose lowest mode was at 20i to 73i cm⁻¹, VASP's lay within 9 cm⁻¹ of it."}, "notes": ["The force constants are from frozen waves at 6 distinct wavevectors, on a superlattice that is at least 7 Å across.", "The LO–TO splitting is from Born charges and ε∞ found by perturbation theory in our DFT code with PBEsol+U, on the crystal as relaxed in PBEsol+U, with a U of 3.9 eV on Mn, so the longitudinal modes and the highest frequency are less sure than the rest.", "The zone's boundary is listed only where a wave doubles the cell.", "The dispersion's lines are in the reciprocal axes of the conventional cell, and run from Γ up to the wave that doubles the primitive cell. A point with * is interpolated, which is least sure for the lowest branches, and can make a real mode imaginary. At ζ = 0 the longitudinal modes have their shift for that direction. On a superlattice under 10 Å across, a low mode with * can be off by half or more, as one was in our test of HfVGe. A mode with * that lies below the lowest calculated one may be the interpolation's own error.", "A negative frequency is an imaginary one.", "Wavevectors q are in the reciprocal axes of the conventional cell.", "The remaining notes are on the crystal's structure and ground state.", "In our tests on oxides, the gap in r²SCAN with a U missed measured ones by 0.5 eV on average, and was about as often too wide as too narrow.", "r²SCAN+U can choose the wrong magnetic order, or give one to a crystal that really has none."], "caution": "Some of these results are doubtful; see the notes after them.", "values": {"has_imaginary_modes": true, "most_imaginary_frequency_cm-1": -135, "most_imaginary_at": "q = (1/2, 1/2, 1/2)", "highest_frequency_cm-1": 797, "optical_frequencies_at_gamma_cm-1": [39, 112, 213, 251, 262, 263, 278, 293, 311, 370, 393, 398, 421, 466, 467, 507, 527, 531, 584, 614, 624, 678, 726, 773], "frequencies_at_zone_boundary_cm-1": {"q = (1/2, 1/2, 1/2)": [-135, 138, 140, 168, 217, 221, 234, 254, 282, 312, 334, 341, 385, 421, 422, 459, 473, 502, 511, 513, 578, 584, 645, 666, 713, 782, 797], "q = (1/2, 1/2, 0)": [-133, 122, 144, 180, 186, 222, 244, 267, 287, 298, 341, 345, 367, 411, 431, 434, 471, 502, 520, 528, 570, 600, 624, 661, 733, 785, 791], "q = (1, 0, 1/2)": [-44, 71, 122, 142, 181, 203, 210, 251, 268, 291, 305, 339, 348, 370, 401, 427, 460, 483, 514, 528, 533, 607, 615, 676, 720, 727, 781], "q = (1, 0, 0)": [56, 90, 127, 137, 162, 204, 229, 260, 261, 273, 304, 316, 333, 369, 411, 416, 455, 491, 502, 552, 565, 567, 620, 696, 711, 726, 794], "q = (0, 0, 1/2)": [88, 94, 114, 125, 169, 218, 235, 237, 266, 274, 309, 335, 340, 394, 394, 426, 463, 492, 494, 525, 611, 614, 618, 651, 725, 739, 789]}, "dispersion_cm-1": {"(ζ, 0, 0)": {"ζ = 0": [0, 0, 0, 109, 112, 213, 252, 262, 263, 293, 309, 311, 370, 393, 398, 421, 466, 507, 517, 531, 540, 614, 619, 678, 701, 726, 773], "ζ = 1/2*": [77, 80, 99, 122, 160, 207, 234, 253, 262, 282, 313, 316, 353, 380, 399, 418, 460, 502, 507, 522, 546, 614, 617, 686, 706, 726, 783], "ζ = 1": [56, 90, 127, 137, 162, 204, 229, 260, 261, 273, 304, 316, 333, 369, 411, 416, 455, 491, 502, 552, 565, 567, 620, 696, 711, 726, 794]}, "(0, ζ, 0)": {"ζ = 0": [0, 0, 0, 39, 145, 213, 251, 262, 263, 278, 293, 312, 370, 398, 421, 466, 467, 472, 507, 527, 531, 584, 624, 678, 726, 729, 773], "ζ = 1/2*": [-137, 131, 153, 162, 197, 210, 215, 243, 297, 301, 328, 363, 398, 400, 433, 444, 480, 505, 506, 522, 575, 585, 628, 666, 734, 782, 794], "ζ = 1": [56, 90, 127, 137, 162, 204, 229, 260, 261, 273, 304, 316, 333, 369, 411, 416, 455, 491, 502, 552, 565, 567, 620, 696, 711, 726, 794]}, "(0, 0, ζ)": {"ζ = 0": [0, 0, 0, 112, 125, 213, 262, 263, 272, 293, 303, 311, 370, 393, 406, 421, 466, 492, 507, 531, 583, 596, 614, 678, 720, 726, 773], "ζ = 1/4*": [63, 69, 100, 115, 132, 218, 250, 256, 264, 275, 310, 319, 363, 393, 399, 424, 464, 490, 502, 527, 595, 606, 616, 668, 725, 729, 781], "ζ = 1/2": [88, 94, 114, 125, 169, 218, 235, 237, 266, 274, 309, 335, 340, 394, 394, 426, 463, 492, 494, 525, 611, 614, 618, 651, 725, 739, 789]}}, "density_of_states": {"bin_width_cm-1": 40, "percent_of_modes": [0, 1, 3, 5, 5, 7, 8, 7, 6, 5, 6, 6, 10, 3, 5, 4, 4, 1, 5, 6], "percent_imaginary": 2.7}, "mean_frequency_cm-1": null, "zero_point_energy_meV_per_atom": null, "vibrational_entropy_J_per_K_mol_atoms": null, "isochoric_heat_capacity_J_per_K_mol_atoms": null}, "structure": {"cell": {"a": 9.414, "b": 3.642, "c": 6.558, "beta": 119.42}, "sites": [["Mn", "4i", 0.174, 0, 0.5959], ["Zr", "2a", 0, 0, 0], ["O", "4i", 0.025, 0, 0.7009], ["O", "4i", 0.2844, 0, 0.4086], ["O", "4i", 0.3534, 0, 0.8885]], "relaxed_in": "r²SCAN+U (U = 1.7 eV on Mn)", "starting_structure": "a calculated one from the Alexandria database"}, "ground_state": {"method": "r²SCAN+U", "program": "our DFT code", "energy_above_hull_meV_per_atom": 76, "magnetic_order": "antiferromagnetic"}, "notes_on_the_results": {"notes": ["There are imaginary modes at 3 of the 6 wavevectors that were calculated. The lowest calculated mode is 135i cm⁻¹ at q = (1/2, 1/2, 1/2). It has 62% of its kinetic energy on Zr and 37% on O. So the crystal would distort at 0 K, unless zero-point motion prevents it. Heat can make such a structure stable, which harmonic phonons can't show.", "The optical frequencies at Γ are without the shift of the longitudinal modes, which takes none above the highest.", "The sums over the modes don't count as values, since they need every mode to be real. With every imaginary mode, which is 2.7% of all, taken as a real one of the same size, the sums over the zone give a mean frequency of 405 cm⁻¹, a zero-point energy of 75.3 meV per atom, and at 298 K an entropy of 16.5 and a heat capacity of 18.0 J/(K·mol of atoms).", "The forces are those of its calculated antiferromagnetic order at 0 K."]}, "run_times": {"this_property": ["Our DFT code, r²SCAN+U single point, 81 runs (spin-polarised): from 11 s (18 atoms, 144 k-points) to 44 s (36 atoms, 72 k-points) on 16 vCPUs, summing to 39 min.", "Our DFT code, PBEsol+U single point (18 atoms, 60 k-points, spin-polarised): 9 s on 4 vCPUs (AMD EPYC).", "Our DFT code, PBEsol+U single point, 2 runs (18 atoms, spin-polarised): 9 s (200 k-points) and 11 s (240 k-points) on 16 vCPUs (AMD EPYC).", "Our DFT code, PBEsol+U relaxation (18 atoms, 120 k-points, spin-polarised, 7 steps): 11 s on 16 vCPUs (AMD EPYC).", "Our DFT code, PBEsol+U single point with band energies, 2 runs (18 atoms, 200 k-points, spin-polarised): 12 s (bands at 50 k-points) and 23 s (bands at 186 k-points) on 16 vCPUs (AMD EPYC).", "Our DFT code, PBEsol+U DFPT permittivity and Born charges with their ground state (18 atoms, 120 k-points, further k-points of its own for the field's response, spin-polarised): 95 s on 16 vCPUs (AMD EPYC).", "phonopy, phonon spectrum and thermal properties from given force constants (9 atoms): 4 s on 4 vCPUs (AMD EPYC).", "phonopy, phonon density of states from given force constants (9 atoms): 3 s on 4 vCPUs (AMD EPYC).", "phonopy, phonon dispersion from given force constants (9 atoms): 1 s on 4 vCPUs (AMD EPYC).", "Together these used 11 vCPU-hours."]}}